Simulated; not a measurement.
{"formula": "MgZn2O3", "space_group": "Cc", "property": "lattice thermal conductivity", "of": {"temperature_K": 600}, "method": {"name": "the phonons' Boltzmann equation with three-phonon, four-phonon and isotope scattering, and wave-like tunnelling between branches, on forces from r²SCAN", "program": "The DFT code, phono3py 4.13 and FourPhonon 1.3, with our own scripts for the force constants", "known_error": "In our test of r²SCAN near 300 K on 44 crystals that are bonded in three dimensions, it lay typically 13% above single crystals' measured values and 50% above polycrystals', and one in ten was off by a factor of 2."}, "notes": ["Mg and Zn are ordered here on sites with like surroundings, over which a real sample may mix them at random. The conductivity is the ordered model's. Scattering by disorder is left out, so the disordered alloy's may be several times lower, above all where it mixes unlike masses.", "The conductivity is a mean over directions, for the perfect lattice as it is at 0 K, whether or not that survives to this temperature.", "The force constants were fitted to the forces in 142 randomly displaced supercells, with Born charges found by perturbation theory with r²SCAN.", "The strongest bonds set the cubic forces' share, which says little of a loosely held atom.", "The carriers' medians are weighted by the heat that each mode carries, and that of the free path needn't be the product of the other two. These medians follow whichever modes still carry the heat, so more scattering can raise them.", "Branches are counted from the lowest at each wavevector.", "The phonons' mesh has 810 wavevectors, and a listed mode's share of the heat is that of all its equivalent wavevectors together. The modes nearest Γ also stand for the longer waves that the mesh misses, so their shares, and those of the lowest frequencies, depend on the mesh.", "Tunnelling between branches is in the conductivity, and is left out of the shares of the heat and of the medians.", "The grains' walls are taken to scatter every phonon. The values by axis within one grain have the bulk crystal's tunnelling.", "This cell is nearly made up of copies of a smaller one, whose branches it folds together, so tunnelling's share isn't settled. In our test, on structures that a learned potential relaxed and with its forces, practically pure MgO, Si and AlN in cells of 16 to 64 atoms got 11 to 25% less conductivity than in their own cells, and up to 22% of it counted as tunnelling, against under 1%.", "An element's sites are numbered in the order in which the structure lists them.", "Wavevectors q are in the reciprocal axes of the conventional cell. After ≡ comes the shortest equivalent one.", "The remaining notes are on the crystal's structure and ground state.", "The gap of an oxide of Zn, Cd, In or tetravalent Sn in r²SCAN is often half the real one."], "caution": "The crystal's structure or ground state is in some doubt; see the notes after the results.", "values": {"conductivity_W_per_m_K": 11, "conductivity_by_axis_W_per_m_K": {"a": 12, "b": 10, "c": 12}, "principal_conductivities_W_per_m_K": [10, 11, 13], "isotopically_pure_conductivity_W_per_m_K": 12, "conductivity_in_100_nm_grains_W_per_m_K": 7.1, "conductivity_by_axis_within_one_100_nm_grain_W_per_m_K": {"a": 7.4, "b": 6.5, "c": 7.7}, "frequency_below_which_heat_is_carried_in_100_nm_grains_cm-1": {"50%": 83, "90%": 168}, "percent_of_heat_by_the_lowest_three_branches_in_100_nm_grains": 75, "lattice_thermal_diffusivity_mm2_per_s": 3.5, "isochoric_heat_capacity_MJ_per_m3_K": 3.27, "heat_carriers": {"median_free_path_nm": 55, "median_speed_km_per_s": 3.4, "median_lifetime_ps": 14, "percent_of_heat_capacity_that_carries_half_the_heat": 0.91}, "frequency_below_which_heat_is_carried_cm-1": {"50%": 69, "90%": 129}, "percent_of_heat_by_frequency_cm-1": {"0 to 40": 17, "40 to 60": 21, "60 to 80": 24, "80 to 100": 18, "100 to 120": 9, "120 to 140": 3, "140 to 160": 2, "160 to 180": 1, "180 to 200": 2, "over 200": 4}, "percent_of_heat_by_branch": {"1": 29, "2": 32, "3": 23, "4": 3, "5": 2, "6": 1, "7 to 36": 9}, "modes_that_carry_the_most_heat": [{"branch": 3, "at": "q = (0, 1/5, 0)", "equivalent_wavevectors": 2, "frequency_cm-1": 44, "speed_km_per_s": 6.3, "lifetime_ps": 47, "percent_of_heat": 2.4}, {"branch": 3, "at": "q = (1/9, 1/5, 0)", "equivalent_wavevectors": 4, "frequency_cm-1": 63, "speed_km_per_s": 6.3, "lifetime_ps": 26, "percent_of_heat": 2.1}, {"branch": 2, "at": "q = (1/9, 0, −1/9)", "equivalent_wavevectors": 2, "frequency_cm-1": 31, "speed_km_per_s": 3.8, "lifetime_ps": 120, "percent_of_heat": 2.1}, {"branch": 3, "at": "q = (1/9, 0, 0)", "equivalent_wavevectors": 2, "frequency_cm-1": 51, "speed_km_per_s": 7.1, "lifetime_ps": 33, "percent_of_heat": 2.0}, {"branch": 3, "at": "q = (0, 1/5, 1/9)", "equivalent_wavevectors": 4, "frequency_cm-1": 62, "speed_km_per_s": 6.2, "lifetime_ps": 24, "percent_of_heat": 1.9}, {"branch": 2, "at": "q = (1/9, 1/5, 0)", "equivalent_wavevectors": 4, "frequency_cm-1": 37, "speed_km_per_s": 4.4, "lifetime_ps": 41, "percent_of_heat": 1.6}, {"branch": 3, "at": "q = (0, 0, 1/9)", "equivalent_wavevectors": 2, "frequency_cm-1": 52, "speed_km_per_s": 7.2, "lifetime_ps": 25, "percent_of_heat": 1.6}, {"branch": 3, "at": "q = (1/9, 1/5, −1/9)", "equivalent_wavevectors": 4, "frequency_cm-1": 75, "speed_km_per_s": 6.8, "lifetime_ps": 15, "percent_of_heat": 1.4}], "heat_capacity_weighted_anharmonic_linewidth_percent_of_frequency": 2.3, "cubic_forces_at_classical_thermal_displacements_percent_of_harmonic": 29, "four_phonon_percent_of_heat_carrying_phonons_scattering": 14, "tunnelling_percent_of_conductivity": null}, "structure": {"cell": {"a": 5.576, "b": 9.65, "c": 5.587, "beta": 109.62}, "sites": [["Mg", "4a", 0, 0.0844, 0], ["Zn", "4a", 0.0005, 0.2495, 0.5022], ["Zn", "4a", 0.0031, 0.4174, 0.0023], ["O", "4a", 0.3742, 0.0837, 0.1265], ["O", "4a", 0.377, 0.25, 0.6264], ["O", "4a", 0.3783, 0.4184, 0.1275]], "relaxed_in": "r²SCAN", "starting_structure": "a calculated one from the Alexandria database"}, "ground_state": {"method": "r²SCAN", "program": "dft", "energy_above_hull_meV_per_atom": 47, "magnetic_order": "none"}, "notes_on_the_results": {"notes": ["The direction of the lowest principal value lies along b.", "The conductivity would be 16% higher without four-phonon scattering, and unchanged in the relaxation-time approximation.", "Our own correction for the longest sound waves, which phono3py's mesh samples poorly, gives 11% of the conductivity.", "Tunnelling isn't calculated again for the mean values without four-phonon scattering, with one isotope of each element and in grains, but is held at 0.46 W/(m K).", "By the fitted force constants, the lowest optical mode at Γ is 100 cm⁻¹, moving the atoms mostly along b, with 77% of its kinetic energy on Zn (39% on Zn2 and 38% on Zn1) and 16% on O; and the lowest mode of the waves that double the cell, at the zone-boundary point q = (1, 0, 0) ≡ (0, 1, 0), is 70 cm⁻¹, with 79% of its kinetic energy on Zn (65% on Zn1 and 13% on Zn2) and 18% on O (12% on O2).", "A separate calculation of its harmonic spectrum, by frozen waves, found no imaginary mode at its own wavevectors.", "The remaining notes are on the crystal's structure and ground state.", "Learned potentials relaxed some other structures of this formula and put them higher, and DFT didn't calculate them, so one may still be lower."]}, "run_times": {"this_property": ["Drawing of randomly displaced supercells: 2 s on 4 vCPUs (Intel Xeon).", "r²SCAN single point, 36 runs: from 8 s (48 atoms, 12 k-points) to 16 s (60 atoms, 12 k-points) on 16 vCPUs (AMD EPYC), summing to 7.0 min.", "r²SCAN single point, 110 runs: from 7 s (36 atoms, 2×2×2 k-mesh) to 32 s (60 atoms, 6 k-points) on 4 vCPUs (AMD EPYC), summing to 36 min.", "r²SCAN DFPT permittivity and Born charges with their ground state (12 atoms, 96 k-points, further k-points of its own for the field's response): 36 s on 16 vCPUs (AMD EPYC).", "phono3py and FourPhonon, phonon Boltzmann transport with three-phonon scattering and randomly sampled four-phonon processes, after a fit of force constants to given forces (12 atoms, 810 three-phonon q-points): 8.2 min on 16 vCPUs (Intel Xeon).", "Together these used 6.6 vCPU-hours."]}}